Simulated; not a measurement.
{"property": "formation energy of a set of charged defects, by several methods", "host": "KH", "host_structure": "rock-salt", "defect": "Schottky pair", "definition": "The energy to make a vacancy of K and one of H, whose ions go to extend the crystal, with the defects far apart and fully charged.", "in_every_method": "The structures are r²SCAN's, in fixed supercells on the host's r²SCAN lattice, and the other methods' values are at those. A method shares the doubts of those that it builds on. There is no zero-point, thermal or spin–orbit term, and the two functionals have no added dispersion term. The supercells have no spin polarisation.", "check_against_measurements": "The measured energies were of five alkali halides and three fluorite-type fluorides, and are themselves unsure by 0.1 to 0.3 eV. None was of doubly charged defects, for which the error from the cell's size is likely to be several times as large.", "methods": [{"method": "r²SCAN", "program": "dft", "how": "Plane-wave PAW DFT at 520 eV, in 216 sites. The structures were relaxed with Γ alone, and the value is from single points with one mean-value k-point. It includes 0.34 eV for the periodic images, as point charges in r²SCAN's static permittivity of 7.1.", "known_error": "It missed 8 measured pair energies of halides by 0.20 eV on average (at worst 0.31 too low).", "formation_energy_eV": 1.9}, {"method": "HSE06", "program": "dft", "how": "r²SCAN's value, plus the change from r²SCAN to HSE06 in self-consistent single points, in 64 sites at 520 eV with one mean-value k-point.", "known_error": "It missed 8 measured pair energies of halides by 0.32 eV on average (at worst 0.52 too low).", "formation_energy_eV": 1.77}, {"method": "RPA+ on r²SCAN's orbitals", "program": "dft", "how": "r²SCAN's value, plus the change from r²SCAN to exact exchange with random-phase correlation and a local short-range correction, evaluated once on r²SCAN's orbitals. That is for the whole cell of 64 sites at 500 eV, without the cores' correlation, at the one k-point (½, ½, 0).", "known_error": "It missed 8 measured pair energies of halides by 0.12 eV on average (at worst 0.31 too high).", "formation_energy_eV": 1.97, "each_run_with_its_scf": ["4.1 minutes on 32 vCPUs, with 10 GiB", "4.0 minutes on 32 vCPUs, with 9 GiB", "3.8 minutes on 32 vCPUs, with 10 GiB"]}, {"method": "RPA+ on HSE06's orbitals", "program": "dft", "how": "HSE06's value, plus the change from HSE06 to exact exchange with random-phase correlation and a local short-range correction, evaluated once on HSE06's orbitals. That is for the whole cell of 64 sites at 500 eV, without the cores' correlation, at the one k-point (½, ½, 0).", "known_error": "It missed 8 measured pair energies of halides by 0.12 eV on average (at worst 0.31 too high).", "formation_energy_eV": 1.97, "each_run_with_its_scf": ["5.0 minutes on 32 vCPUs, with 11 GiB", "5.1 minutes on 32 vCPUs, with 10 GiB", "4.4 minutes on 32 vCPUs, with 11 GiB"]}, {"method": "CCSD(T) embedded in RPA+", "program": "dft", "how": "The value in RPA+ on HSE06's orbitals, plus the change when coupled cluster with singles, doubles and perturbative triples replaces it for 20 electrons on and around 1 K and 6 H, and in turn for 50 electrons on and around 1 H and 6 K in the perfect crystal, and for the same region with its defect, in the same cell and at the same k-point. It keeps about 8 to 11 virtual natural orbitals for each occupied one, with estimates from MP2 for the rest. The RPA+ that it replaces is calculated again in the same build. The rest of the crystal stays in RPA+. The change for the ions that go to extend the crystal is from its whole cubic cell at (½, ½, ½).", "known_error": "In this build it hasn't been checked against measurements.", "doubts": ["Some of these results are doubtful; see the notes after them."], "formation_energy_eV": 2.02, "each_run_with_its_scf_and_rpa": ["19.1 minutes on 16 vCPUs", "19.0 minutes on 16 vCPUs", "58.3 minutes on 60 vCPUs", "18.1 minutes on 60 vCPUs", "0.2 minutes on 16 vCPUs", "5.4 minutes on 16 vCPUs"], "notes_on_the_results": {"doubts": ["The program warned of cutoff_below_recommended, as given below."]}}], "warnings_in_those_runs": {"cutoff_below_recommended": "The cutoff of 500 eV is below the recommended 528 eV.", "correlation_precision": "With these settings, the correlated method runs partly below double precision, or samples (T)."}, "structures": {"about": "r²SCAN's places in the smaller cell, in Å, of the atoms near the change, in the perfect crystal and then with each defect. A star marks CCSD(T)'s region.", "unit_cell_ang": [[5.659, 0.0, 0.0], [0.0, 5.659, 0.0], [0.0, 0.0, 5.659]], "supercell_ang": [[11.317, 0.0, 0.0], [0.0, 11.317, 0.0], [0.0, 0.0, 11.317]], "atoms": [["K* 0.00 0.00 0.00 → absent", "H* 2.83 0.00 0.00 → 3.04 0.00 0.00", "H* 0.00 0.00 2.83 → 0.00 0.00 3.03", "H* 0.00 2.83 0.00 → 0.00 3.04 0.00", "H* 0.00 0.00 -2.83 → 0.00 0.00 -3.04", "H* 0.00 -2.83 0.00 → 0.00 -3.04 0.00", "H* -2.83 0.00 0.00 → -3.04 0.00 0.00"], ["H* 0.00 0.00 0.00 → absent", "K* -2.83 0.00 0.00 → -3.05 0.00 0.00", "K* 0.00 0.00 2.83 → 0.00 0.00 3.05", "K* 0.00 2.83 0.00 → 0.00 3.05 0.00", "K* 0.00 0.00 -2.83 → 0.00 0.00 -3.05", "K* 0.00 -2.83 0.00 → 0.00 -3.05 0.00", "K* 2.83 0.00 0.00 → 3.05 0.00 0.00"]]}, "run_times": ["r²SCAN relaxation of the crystal, in the DFT code (8 atoms): 14 s on 16 vCPUs (AMD EPYC).", "r²SCAN relaxation, in the DFT code, 4 runs (63 to 215 atoms): 13 to 43 s each on 16 vCPUs (AMD EPYC).", "r²SCAN single point, in the DFT code, 6 runs (63 to 216 atoms): 8 to 53 s each on 16 vCPUs (AMD EPYC).", "HSE06 single point, in the DFT code, 3 runs (63 to 64 atoms): 31 to 34 s each on 16 vCPUs (AMD EPYC).", "RPA+ single point on r²SCAN's orbitals, in the DFT code, 3 runs (63 to 64 atoms): 230 to 250 s each on 32 vCPUs (AMD EPYC).", "RPA+ single point on HSE06's orbitals, in the DFT code, 3 runs (63 to 64 atoms): 264 to 306 s each on 32 vCPUs (AMD EPYC).", "CCSD(T) within RPA+ single point on HSE06's orbitals, in the DFT code, 3 runs (8 to 64 atoms): 324 to 1,144 s each on 16 vCPUs (Intel Xeon).", "CCSD(T) within RPA+ single point on HSE06's orbitals, in the DFT code, 2 runs (63 to 64 atoms): 1,089 to 3,500 s each on 60 vCPUs (Intel Xeon).", "RPA+ single point on HSE06's orbitals, in the DFT code (8 atoms): 12 s on 16 vCPUs (Intel Xeon)."]}